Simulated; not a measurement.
{"material": "amorphous SiO₂/largely crystalline HfO₂ with an oxide layer of 50% Ho and 50% Lu", "family": "dipole layers between amorphous silica and largely crystalline hafnia", "design": {"dopant": "Lu", "codopant": "Ho", "share": 50}, "added_cations_1e14_per_cm2": {"Ho": 3.63, "Lu": 3.63}, "method": "Learned potentials made this structure. NEP89 quenched the two films, and PET-MAD relaxed them, and then, with every mass set to 25 u, melted the middle of the stack at 5000 K, held it at 3200 K for 4.5 ps, cooled it to 1400 K in 9 ps and then to 100 K, and relaxed it. r²SCAN in our DFT code at 500 eV (PAW, Γ point, dipole correction) then relaxed it for up to 12 steps, towards 0.12 eV/Å. Atoms tagged 0 stayed where the potentials put them, and those tagged 2 moved as one body. The undoped stacks' and crystalline oxides' values were calculated beforehand in our DFT code, with the same PAW files. A threshold shift is the vacuum step of a blank, which is the same stack with a layer of HfO₂, less this stack's. The learned potential is poor for open 4f shells, so it melted Y in place of Ho, and only the DFT relaxation tells the two apart. There Ho is trivalent, with its 4f electrons held in the core, so their levels are left out of the gap.", "check_against_measurements": "This method missed its check: for six elements, differences between mean shifts were 0.32 V off, where 0.25 was allowed and predicting no change gives 0.44. That supports a large change's direction, and not its size. The other quantities are unchecked. No measured shift was compared for Ho. No measured shift was compared for Lu.", "limits": "There is no silicon channel, gate metal or fixed charge, and the layer was put at the interface by hand. The potentials have no explicit long-range electrostatics. PET-MAD's energies favour large dipoles more than r²SCAN's do, so it probably exaggerates differences between layers. The slab's free faces can set its gap. The melt's height is fixed by an assumed volume for each oxide, which the added thickness mostly repeats.", "note": "This is one small glass. Its step scatters from glass to glass by 0.6 to 1.2 V, depending on the layer, so only the mean of many is a prediction. A state's shares are as our DFT code divides it among the atoms, and another division would give other shares.", "caution": "Some of these results are doubtful; see the notes after them.", "zero_of_the_shifts": "The blank only adds HfO₂ to HfO₂, which should shift nothing, yet its vacuum step lies 0.26 ± 0.05 V from that of the stack with no layer, for an unknown cause. So the zero of these shifts is unsure by about that much, and those from the blank were mostly more negative than the measured ones. This layer's mean shift is negative from the blank and positive from the stack with no layer, so the calculation doesn't show which way it moves a threshold.", "threshold_shift_of_all_cells_V": {"mean": -0.219, "standard_error": 0.072, "cells": 128, "mean_from_the_stack_with_no_layer": 0.046}, "r2SCAN": {"vacuum_step_hafnia_less_silica_eV": -1.888, "slab_gap_eV": 3.85, "highest_filled_state_shares": {"Si": 0.03, "O": 0.92, "Hf": 0.0, "Ho": 0.0, "Lu": 0.05}, "lowest_empty_state_shares": {"Si": 0.0, "O": 0.39, "Hf": 0.61, "Ho": 0.0, "Lu": 0.0}, "threshold_shift_V": 0.36, "largest_force_left_eV_per_angstrom": 0.365, "dopants": {"Ho": {"effective_coordination_number": 5.93, "oxygen_bond_angstrom": 2.264, "share_of_its_oxygens_on_Si": 0.29, "share_of_its_oxygens_on_Hf": 0.76}, "Lu": {"effective_coordination_number": 4.78, "oxygen_bond_angstrom": 2.198, "share_of_its_oxygens_on_Si": 0.73, "share_of_its_oxygens_on_Hf": 0.4}}, "Si_O_Si_bridges": 38, "oxygens_on_one_Si": 19, "O_O_bonds": 0}, "structure_from_the_learned_potentials": {"cell_angstrom": [10.5, 10.5, 29.0], "elements": "Si O O O O O O O O O Si O Si O O Si Si Si O O O O Si O O O O O Si O O Si O O O Si Si O O O O O O O O Si O Si O O Si Si Si O Si Si Si Si O O Si O O Si O O O Si O O Si O O O Hf Hf Hf O O Hf Hf O O O O Hf O O O Hf O O Hf O O O Hf O O Hf Hf Hf O Hf O O O O Hf O Hf O O O Hf Hf O O O O Hf O Hf O Hf O O O O Hf O O O O O O O Hf O O O O Hf Hf O Ho O Lu O O Ho O O O O Lu O O O Lu Ho O Lu Ho", "tags": "10111111100010110000100100100100111111000100100010111111100011001100011121121111111122221112121212122121122122222111212221212212122211211121122211111111111111111111", "positions_angstrom": [[6.209, 4.322, 11.633], [1.604, 3.578, 8.551], [8.261, 9.713, 9.752], [1.843, 5.335, 11.103], [6.695, 5.406, 12.685], [8.465, 2.343, 12.131], [4.012, 10.025, 13.055], [4.842, 5.04, 10.787], [5.106, 10.474, 10.685], [5.848, 6.997, 8.914], [1.526, 3.075, 7.018], [8.261, 9.441, 5.286], [8.634, 2.98, 10.657], [1.726, 1.472, 6.952], [9.108, 8.473, 11.991], [3.972, 9.76, 14.645], [8.939, 3.014, 5.933], [4.393, 4.19, 6.96], [9.164, 0.213, 7.41], [5.529, 4.785, 5.901], [3.389, 1.607, 9.419], [5.599, 0.946, 6.115], [9.341, 0.075, 5.792], [8.739, 0.847, 14.512], [7.541, 5.536, 7.471], [2.897, 3.779, 6.354], [3.619, 4.309, 17.877], [0.413, 10.182, 5.53], [8.28, 0.438, 8.73], [3.593, 6.398, 12.986], [4.138, 5.215, 8.192], [7.196, 8.347, 5.919], [0.595, 1.906, 15.227], [5.788, 8.302, 12.126], [0.889, 0.895, 9.456], [0.854, 4.068, 11.498], [1.242, 9.786, 9.344], [5.765, 2.99, 12.42], [1.435, 9.415, 7.77], [3.192, 10.084, 5.882], [8.231, 4.339, 5.229], [8.804, 1.813, 9.531], [5.116, 2.912, 7.656], [6.744, 0.899, 8.445], [8.434, 7.112, 9.654], [7.1, 5.345, 5.911], [7.702, 2.66, 6.956], [7.386, 6.855, 8.415], [2.702, 9.65, 10.039], [7.171, 6.848, 5.231], [1.884, 2.206, 9.589], [4.66, 6.069, 9.435], [9.528, 2.019, 15.292], [7.284, 3.937, 10.441], [3.962, 0.077, 9.574], [9.097, 8.463, 10.395], [5.385, 9.836, 12.152], [1.708, 10.411, 6.514], [7.702, 8.119, 7.448], [9.097, 1.572, 5.141], [2.997, 4.511, 16.348], [3.923, 5.755, 15.864], [4.488, 10.1, 8.111], [6.295, 1.896, 7.253], [0.154, 8.761, 9.922], [1.735, 2.772, 11.079], [5.653, 8.899, 5.936], [4.717, 10.113, 6.502], [10.487, 3.394, 6.444], [0.914, 0.815, 18.079], [3.216, 6.042, 11.507], [3.554, 6.964, 10.202], [4.605, 5.888, 23.859], [6.432, 3.768, 18.008], [0.141, 5.808, 18.063], [6.043, 9.391, 22.332], [8.021, 7.45, 16.488], [6.574, 8.0, 17.98], [3.645, 5.933, 19.86], [7.362, 0.679, 19.758], [4.894, 9.491, 18.466], [9.356, 8.938, 16.342], [3.598, 9.433, 19.992], [6.689, 5.904, 19.976], [2.163, 5.89, 23.808], [0.793, 2.39, 22.327], [9.855, 9.39, 23.859], [4.929, 0.641, 22.041], [1.0, 5.966, 20.037], [2.606, 4.147, 19.745], [6.263, 2.386, 20.279], [10.178, 7.64, 22.044], [7.108, 1.95, 13.497], [4.93, 7.639, 22.045], [6.282, 0.528, 18.087], [10.179, 4.141, 22.043], [7.623, 7.832, 19.748], [2.163, 2.39, 23.8], [1.095, 3.989, 18.317], [8.709, 4.139, 23.436], [6.046, 2.39, 22.337], [7.444, 3.946, 19.743], [9.855, 5.89, 23.858], [2.498, 7.629, 19.669], [6.6, 2.795, 15.459], [4.929, 4.139, 22.044], [2.204, 0.638, 21.845], [9.313, 5.813, 16.371], [0.794, 5.891, 22.333], [2.163, 9.394, 23.805], [3.457, 4.138, 23.433], [7.414, 2.393, 23.815], [7.457, 4.136, 21.852], [3.567, 0.478, 17.957], [10.275, 2.501, 18.571], [7.823, 4.111, 16.458], [7.456, 0.645, 21.852], [3.484, 2.39, 19.825], [7.456, 7.64, 21.851], [4.604, 9.389, 23.856], [3.457, 0.638, 23.43], [0.962, 2.295, 20.247], [6.043, 5.889, 22.334], [6.207, 9.374, 20.188], [3.458, 7.638, 23.434], [7.414, 9.393, 23.805], [1.296, 7.512, 17.848], [2.207, 4.142, 21.846], [3.85, 7.839, 17.975], [8.708, 7.639, 23.435], [9.857, 2.388, 23.856], [10.178, 0.639, 22.041], [1.092, 9.318, 20.118], [9.074, 2.175, 16.907], [4.604, 2.387, 23.859], [6.729, 5.791, 16.325], [9.021, 3.554, 14.837], [2.405, 0.706, 19.718], [7.414, 5.891, 23.807], [2.378, 9.59, 15.147], [0.491, 7.393, 14.451], [2.206, 7.64, 21.85], [0.794, 9.39, 22.331], [8.709, 0.639, 23.435], [1.495, 5.244, 16.166], [5.113, 5.999, 17.906], [9.145, 7.201, 18.607], [2.427, 7.422, 15.532], [9.955, 3.965, 10.654], [7.67, 7.796, 14.599], [5.146, 2.13, 16.968], [6.506, 0.196, 12.957], [4.484, 0.548, 15.487], [8.677, 9.641, 19.553], [3.228, 3.011, 15.823], [5.744, 6.98, 13.67], [8.719, 2.186, 19.759], [0.648, 4.195, 13.05], [4.538, 8.301, 15.064], [10.492, 5.337, 14.55], [10.359, 9.26, 18.235], [9.022, 4.368, 18.469], [9.366, 8.946, 14.007], [2.239, 1.04, 16.124]]}, "structure_after_r2SCAN": {"cell_angstrom": [10.5, 10.5, 29.0], "elements": "Si O O O O O O O O O Si O Si O O Si Si Si O O O O Si O O O O O Si O O Si O O O Si Si O O O O O O O O Si O Si O O Si Si Si O Si Si Si Si O O Si O O Si O O O Si O O Si O O O Hf Hf Hf O O Hf Hf O O O O Hf O O O Hf O O Hf O O O Hf O O Hf Hf Hf O Hf O O O O Hf O Hf O O O Hf Hf O O O O Hf O Hf O Hf O O O O Hf O O O O O O O Hf O O O O Hf Hf O Ho O Lu O O Ho O O O O Lu O O O Lu Ho O Lu Ho", "tags": "10111111100010110000100100100100111111000100100010111111100011001100011121121111111122221112121212122121122122222111212221212212122211211121122211111111111111111111", "positions_angstrom": [[6.032, 4.179, 11.567], [1.604, 3.578, 8.551], [8.243, 9.695, 9.721], [1.657, 5.314, 10.962], [6.52, 5.114, 12.768], [8.194, 2.168, 12.048], [3.753, 9.754, 12.86], [4.723, 5.086, 10.799], [5.082, 10.327, 10.645], [5.848, 6.997, 8.914], [1.526, 3.075, 7.018], [8.261, 9.441, 5.286], [8.496, 2.915, 10.657], [1.726, 1.472, 6.952], [8.966, 8.388, 11.912], [3.633, 9.541, 14.453], [8.939, 3.014, 5.933], [4.393, 4.19, 6.96], [9.164, 0.213, 7.41], [5.529, 4.785, 5.901], [3.374, 1.594, 9.454], [5.599, 0.946, 6.115], [9.341, 0.075, 5.792], [8.414, 0.648, 14.335], [7.541, 5.536, 7.471], [2.897, 3.779, 6.354], [3.029, 4.239, 17.654], [0.413, 10.182, 5.53], [8.28, 0.438, 8.73], [3.189, 6.464, 12.878], [4.138, 5.215, 8.192], [7.196, 8.347, 5.919], [0.21, 1.792, 15.059], [5.56, 8.019, 12.032], [0.867, 0.892, 9.447], [0.77, 4.027, 11.514], [1.215, 9.785, 9.336], [5.485, 2.789, 12.175], [1.435, 9.415, 7.77], [3.192, 10.084, 5.882], [8.231, 4.339, 5.229], [8.806, 1.819, 9.503], [5.116, 2.912, 7.656], [6.744, 0.899, 8.445], [8.458, 7.067, 9.62], [7.1, 5.345, 5.911], [7.702, 2.66, 6.956], [7.386, 6.855, 8.415], [2.668, 9.637, 10.031], [7.171, 6.848, 5.231], [1.865, 2.198, 9.586], [4.629, 6.098, 9.415], [9.148, 1.864, 15.089], [7.164, 3.897, 10.402], [3.932, 0.052, 9.56], [9.071, 8.437, 10.337], [5.193, 9.565, 12.072], [1.708, 10.411, 6.514], [7.702, 8.119, 7.448], [9.097, 1.572, 5.141], [2.474, 4.292, 16.096], [3.488, 5.446, 15.537], [4.488, 10.1, 8.111], [6.295, 1.896, 7.253], [0.134, 8.756, 9.923], [1.664, 2.754, 11.08], [5.653, 8.899, 5.936], [4.717, 10.113, 6.502], [10.487, 3.394, 6.444], [0.406, 0.546, 17.826], [3.007, 6.054, 11.36], [3.43, 6.964, 10.088], [4.05, 5.625, 23.61], [5.908, 3.567, 17.733], [-0.343, 5.568, 17.808], [5.489, 9.128, 22.084], [7.569, 7.23, 16.319], [6.072, 7.759, 17.735], [3.138, 5.689, 19.712], [6.829, 0.42, 19.509], [4.362, 9.231, 18.217], [8.866, 8.744, 16.186], [3.068, 9.206, 19.747], [6.154, 5.651, 19.708], [1.608, 5.627, 23.559], [0.238, 2.128, 22.078], [9.301, 9.127, 23.61], [4.374, 0.378, 21.792], [0.484, 5.656, 19.822], [2.065, 3.95, 19.502], [5.72, 2.128, 20.021], [9.623, 7.378, 21.796], [6.765, 1.746, 13.341], [4.375, 7.376, 21.797], [5.769, 0.268, 17.83], [9.624, 3.878, 21.794], [7.088, 7.581, 19.506], [1.608, 2.128, 23.552], [0.574, 3.738, 18.042], [8.155, 3.876, 23.187], [5.492, 2.127, 22.088], [6.906, 3.691, 19.477], [9.301, 5.627, 23.61], [1.996, 7.371, 19.454], [6.141, 2.556, 15.234], [4.374, 3.876, 21.796], [1.65, 0.375, 21.596], [8.831, 5.575, 16.143], [0.24, 5.628, 22.084], [1.608, 9.131, 23.557], [2.902, 3.875, 23.184], [6.859, 2.13, 23.566], [6.902, 3.873, 21.603], [3.061, 0.236, 17.709], [9.774, 2.253, 18.326], [7.326, 3.899, 16.214], [6.902, 0.383, 21.603], [2.927, 2.17, 19.547], [6.901, 7.377, 21.602], [4.049, 9.126, 23.608], [2.902, 0.376, 23.182], [0.407, 2.026, 20.007], [5.489, 5.626, 22.086], [5.661, 9.112, 19.943], [2.903, 7.376, 23.185], [6.859, 9.131, 23.557], [0.758, 7.279, 17.75], [1.652, 3.879, 21.598], [3.368, 7.549, 17.803], [8.154, 7.377, 23.186], [9.303, 2.126, 23.607], [9.623, 0.377, 21.792], [0.564, 9.082, 19.924], [8.596, 2.019, 16.65], [4.05, 2.125, 23.61], [6.236, 5.604, 16.031], [8.555, 3.34, 14.564], [1.88, 0.468, 19.466], [6.859, 5.628, 23.559], [2.028, 9.326, 14.863], [0.033, 7.227, 14.207], [1.652, 7.377, 21.602], [0.239, 9.127, 22.082], [8.155, 0.377, 23.186], [1.004, 5.073, 15.887], [4.616, 5.762, 17.637], [8.618, 6.953, 18.365], [2.1, 7.075, 14.816], [9.798, 3.914, 10.816], [7.321, 7.576, 14.409], [4.672, 1.886, 16.736], [6.263, -0.088, 12.962], [4.05, 0.366, 15.267], [8.141, 9.379, 19.316], [2.759, 2.75, 15.705], [5.46, 6.724, 13.644], [8.169, 1.918, 19.455], [0.676, 4.227, 13.079], [4.256, 8.122, 14.935], [9.877, 5.232, 14.231], [9.865, 9.0, 18.072], [8.506, 4.147, 18.262], [8.948, 8.868, 13.912], [1.795, 0.763, 15.891]]}, "notes_on_the_results": {"known_limit": "Where our DFT code holds a lanthanide's 4f shell in the core, it uses pslibrary's PAW files with an added f projector. That projector was set by agreement with VASP, so a repeat in VASP isn't wholly independent. "}, "run_times": ["melt and quench of 2 cells with the learned potential PET-MAD, 64 runs (164 atoms): 3,390 to 8,119 s each on 4 vCPUs (AMD EPYC).", "r²SCAN relaxation in our DFT code, 128 runs (164 atoms): 139 to 1,400 s each on 16 vCPUs (AMD EPYC, Intel Xeon).", "HSE06 single point in our DFT code, 4 runs (164 atoms): 642 to 1,086 s each on 16 vCPUs (AMD EPYC, Intel Xeon)."]}